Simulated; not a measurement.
{"formula": "La4Pt2Ag5", "space_group": "P2/m", "property": "vacancy", "of": {"defect": "Ag vacancy", "charge": 0}, "method": {"name": "r²SCAN supercell, relaxed in a fixed cell", "program": "dft", "known_error": "In 25 pure metals the vacancy's energy was 0.3 eV from the measured one on average and up to 1.1 eV off; no alloy or metallic compound was checked, and of magnetic compounds only two oxides, whose O vacancies were 0.3 and 0.9 eV too high."}, "notes": ["An element's sites are numbered in the order in which the structure lists them.", "The values leave out spin–orbit coupling."], "structure": {"cell": {"a": 7.496, "b": 3.953, "c": 9.353, "beta": 94.88}, "sites": [["La", "2m", 0.2627, 0, 0.5648], ["La", "2m", 0.3069, 0, 0.1389], ["Pt", "2n", 0.4278, 0.5, 0.3526], ["Ag", "1b", 0, 0.5, 0], ["Ag", "2n", 0.0395, 0.5, 0.3126], ["Ag", "2n", 0.3154, 0.5, 0.8559]], "relaxed_in": "r²SCAN", "starting_structure": "a guess, made by putting other elements into a known structure and scaling its cell"}, "values": {"formation_energy_with_its_atom_put_in_its_element_eV": null, "element_as": null, "change_of_net_moment_muB": null}, "ground_state": {"method": "r²SCAN", "program": "dft", "energy_above_hull_meV_per_atom": 73, "magnetic_order": "none"}, "notes_on_the_results": {"notes": ["Its energy isn't settled. Of the 44 atoms over 5.1 Å away, it moves 6 by more than the 0.5 Å that is allowed. The largest such move is Ag's 1.01 Å, so the supercell may be too small for it, or the crystal unstable. In a supercell of 66 atoms that repeats every 11.5 Å, the calculation gave 0.46 eV for the vacancy on Ag1, against fcc Ag (space group Fm-3m). The vacancy is set against the supercell relaxed without it, which lies 0.17 eV under the undistorted crystal. A lone vacancy's energy in this crystal may be very different, so nothing here counts as a value. A learned potential (PET-OMat) gave DFT its first guess."]}, "run_times": {"this_property": ["The learned potential PET-OMat, relaxations of a supercell with a vacancy (65 atoms, 3 defect positions): 56 s on 16 vCPUs (AMD EPYC).", "r²SCAN relaxation in a fixed cell, 6 runs (12 k-points): from 73 s (65 atoms, 4 steps) to 6.7 min (65 atoms, 13 steps) on 16 vCPUs (Intel Xeon), summing to 28 min.", "r²SCAN single point, 17 runs: from 39 s (11 atoms, 540 k-points) to 9.2 min (66 atoms, 90 k-points) on 16 vCPUs (Intel Xeon), summing to 64 min.", "r²SCAN single point (11 atoms, 72 k-points): 21 s on 4 vCPUs (Intel Xeon).", "Together these used 25 vCPU-hours.", "Its runs, timed or not, include those on the perfect crystal, but not any shared ones behind its element's energy."]}}